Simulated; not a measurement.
{"material": "amorphous Sc₀.₉Ba₀.₁O₁.₄₅ on GaN", "family": "amorphous insulators on GaN and silicon carbide", "design": {"channel": "GaN", "host": "Sc", "guest": "Ba", "share": 0.1, "nitrogen": 0}, "what": "one periodic stack of amorphous Sc₀.₉Ba₀.₁O₁.₄₅ and GaN(0001), with two interfaces", "formula": "Ba5Ga120Sc40H18N120O74", "method": "Quenched from the melt with the learned potential PET-MAD, and partly relaxed in r²SCAN with the channel's inner planes held. The barriers use this stack's line-up, HSE06 edges for the channel, and dielectric-dependent PBE0 edges for the vibrating glass. The channel is two mirrored halves, whose backs are capped with hydrogen and face each other across a gap.", "check_against_measurements": {"summary": "Barriers for holes were compared with 18 photoemission values from three groups, mostly of simple oxides on GaN. A change of insulator within one group's values was 0.63 eV off, against 1.03 eV for predicting no change, but among the metal oxides alone it was hardly better than predicting no change. Barriers for electrons failed the same check (1.6 eV off, no better than no change), and oxynitrides, the interface's own dipole and the other properties are unchecked.", "properties": {"barrier for holes": {"bar": "missed, with an error in a change of 0.63 eV, where 0.5 was allowed and predicting no change gives 1.03", "least_change_taken_as_resolved": "0.65 eV"}}, "failed": {"barrier for electrons": "an error in a change of 1.63 eV, against a bar of 0.50 and 1.60 for predicting no change"}}, "known_limit": "Against 12 measured cases on GaN and SiC, ten of this method's conduction edges were within about 0.8 eV, as often high as low. MgO's was about 3 eV too low, and that of an oxide of Al and Ti 1.5 eV too high. So a change in the barrier for electrons between insulators was no better than predicting none.", "caveats": ["By our own rule, a cell is partly crystallised if its cations' strongest Bragg peak is over half a perfect crystal's. Glassy ones have 0.15 to 0.4 of it, and some lie between.", "The hybrid's gaps of these glasses can miss those of real films by about 2 eV either way. Silica's is 9.9 eV against a measured 8.9 (Afanas'ev and Stesmans, 2000), and MgO's barriers on GaN are 2.3 eV for holes and 0.1 for electrons, against a measured 1.2 and 2.8 (Supardan and colleagues, 2019)."], "quench_ps": 13.8, "partly_crystallised": false, "strongest_bragg_peak_of_the_cations": 0.327, "barriers_ev": {"electrons": 1.708, "holes": 1.017}, "r2scan_gap_at_one_k_point_ev": 2.277, "largest_force_left_ev_angstrom": 0.116, "structure_from_learned_potential": {"lattice_angstrom": [[9.567, 5.524, 0.0], [-9.567, 5.524, 0.0], [0.0, 0.0, 47.325]], "sites_fractional": [["Ga", 0.003, 0.5033, 0.5931], ["Ga", 0.1721, 0.8368, 0.5946], ["Ga", 0.9997, 0.0017, 0.5845], ["Ga", 0.1661, 0.3362, 0.5932], ["Ga", 0.3346, 0.6687, 0.5933], ["Ga", 0.3369, 0.1683, 0.5943], ["Ga", 0.5008, 0.5002, 0.5923], ["Ga", 0.6641, 0.834, 0.5929], ["Ga", 0.5013, 0.0023, 0.5934], ["Ga", 0.6684, 0.3358, 0.5927], ["Ga", 0.8336, 0.6677, 0.5922], ["Ga", 0.8339, 0.1728, 0.5931], ["N", 0.1686, 0.6695, 0.5795], ["N", 0.3349, 0.0024, 0.5797], ["N", 0.1689, 0.1696, 0.5797], ["N", 0.3342, 0.5013, 0.5795], ["N", 0.4996, 0.8348, 0.5791], ["N", 0.5009, 0.3345, 0.5791], ["N", 0.667, 0.6688, 0.5791], ["N", 0.8319, 0.0026, 0.5797], ["N", 0.6669, 0.1687, 0.579], ["N", 0.8359, 0.5022, 0.5793], ["N", 0.003, 0.835, 0.5795], ["N", 0.0012, 0.3362, 0.579], ["Ga", 0.1671, 0.6669, 0.5383], ["Ga", 0.3338, 0.0003, 0.5385], ["Ga", 0.1698, 0.1697, 0.5374], ["Ga", 0.3337, 0.5008, 0.5382], ["Ga", 0.4993, 0.8334, 0.5381], ["Ga", 0.5004, 0.3334, 0.5381], ["Ga", 0.6663, 0.6666, 0.538], ["Ga", 0.8307, 0.0003, 0.5372], ["Ga", 0.6662, 0.1668, 0.5381], ["Ga", 0.8336, 0.4995, 0.538], ["Ga", 0.0008, 0.8312, 0.5373], ["Ga", 0.0002, 0.3341, 0.538], ["N", 0.0, 0.5, 0.5245], ["N", 0.1667, 0.8333, 0.5245], ["N", 0.0, 0.0, 0.5245], ["N", 0.1667, 0.3333, 0.5245], ["N", 0.3333, 0.6667, 0.5245], ["N", 0.3333, 0.1667, 0.5245], ["N", 0.5, 0.5, 0.5245], ["N", 0.6667, 0.8333, 0.5245], ["N", 0.5, 0.0, 0.5245], ["N", 0.6667, 0.3333, 0.5245], ["N", 0.8333, 0.6667, 0.5245], ["N", 0.8333, 0.1667, 0.5245], ["Ga", 0.0, 0.5, 0.4831], ["Ga", 0.1667, 0.8333, 0.4831], ["Ga", 0.0, 0.0, 0.4831], ["Ga", 0.1667, 0.3333, 0.4831], ["Ga", 0.3333, 0.6667, 0.4831], ["Ga", 0.3333, 0.1667, 0.4831], ["Ga", 0.5, 0.5, 0.4831], ["Ga", 0.6667, 0.8333, 0.4831], ["Ga", 0.5, 0.0, 0.4831], ["Ga", 0.6667, 0.3333, 0.4831], ["Ga", 0.8333, 0.6667, 0.4831], ["Ga", 0.8333, 0.1667, 0.4831], ["N", 0.1667, 0.6667, 0.4696], ["N", 0.3333, 1.0, 0.4696], ["N", 0.1667, 0.1667, 0.4696], ["N", 0.3333, 0.5, 0.4696], ["N", 0.5, 0.8333, 0.4696], ["N", 0.5, 0.3333, 0.4696], ["N", 0.6667, 0.6667, 0.4696], ["N", 0.8333, 1.0, 0.4696], ["N", 0.6667, 0.1667, 0.4696], ["N", 0.8333, 0.5, 0.4696], ["N", 0.0, 0.8333, 0.4696], ["N", 1.0, 0.3333, 0.4696], ["Ga", 0.1667, 0.6667, 0.4282], ["Ga", 0.3333, 1.0, 0.4282], ["Ga", 0.1667, 0.1667, 0.4282], ["Ga", 0.3333, 0.5, 0.4282], ["Ga", 0.5, 0.8333, 0.4282], ["Ga", 0.5, 0.3333, 0.4282], ["Ga", 0.6667, 0.6667, 0.4282], ["Ga", 0.8333, 1.0, 0.4282], ["Ga", 0.6667, 0.1667, 0.4282], ["Ga", 0.8333, 0.5, 0.4282], ["Ga", 0.0, 0.8333, 0.4282], ["Ga", 1.0, 0.3333, 0.4282], ["N", 0.0, 0.5, 0.4147], ["N", 0.1667, 0.8333, 0.4147], ["N", 0.0, 0.0, 0.4147], ["N", 0.1667, 0.3333, 0.4147], ["N", 0.3333, 0.6667, 0.4147], ["N", 0.3333, 0.1667, 0.4147], ["N", 0.5, 0.5, 0.4147], ["N", 0.6667, 0.8333, 0.4147], ["N", 0.5, 0.0, 0.4147], ["N", 0.6667, 0.3333, 0.4147], ["N", 0.8333, 0.6667, 0.4147], ["N", 0.8333, 0.1667, 0.4147], ["Ga", 0.0, 0.5, 0.3733], ["Ga", 0.1667, 0.8333, 0.3733], ["Ga", 0.0, 0.0, 0.3733], ["Ga", 0.1667, 0.3333, 0.3733], ["Ga", 0.3333, 0.6667, 0.3733], ["Ga", 0.3333, 0.1667, 0.3733], ["Ga", 0.5, 0.5, 0.3733], ["Ga", 0.6667, 0.8333, 0.3733], ["Ga", 0.5, 0.0, 0.3733], ["Ga", 0.6667, 0.3333, 0.3733], ["Ga", 0.8333, 0.6667, 0.3733], ["Ga", 0.8333, 0.1667, 0.3733], ["N", 0.1667, 0.6667, 0.3598], ["N", 0.3333, 1.0, 0.3598], ["N", 0.1667, 0.1667, 0.3598], ["N", 0.3333, 0.5, 0.3598], ["N", 0.5, 0.8333, 0.3598], ["N", 0.5, 0.3333, 0.3598], ["N", 0.6667, 0.6667, 0.3598], ["N", 0.8333, 1.0, 0.3598], ["N", 0.6667, 0.1667, 0.3598], ["N", 0.8333, 0.5, 0.3598], ["N", 0.0, 0.8333, 0.3598], ["N", 1.0, 0.3333, 0.3598], ["H", 0.3333, 1.0, 0.3383], ["H", 0.1667, 0.1667, 0.3383], ["H", 0.3333, 0.5, 0.3383], ["H", 0.5, 0.8333, 0.3383], ["H", 0.6667, 0.6667, 0.3383], ["H", 0.6667, 0.1667, 0.3383], ["H", 0.8333, 0.5, 0.3383], ["H", 0.0, 0.8333, 0.3383], ["H", 1.0, 0.3333, 0.3383], ["Ga", 0.0031, 0.5023, 0.0001], ["Ga", 0.1676, 0.8366, 0.9979], ["Ga", 0.9987, 0.0052, 0.0005], ["Ga", 0.1629, 0.3339, 0.0017], ["Ga", 0.3325, 0.6717, 0.0007], ["Ga", 0.3293, 0.1717, 0.9995], ["Ga", 0.5022, 0.5025, 0.0002], ["Ga", 0.6667, 0.8352, 0.9999], ["Ga", 0.4964, 0.0017, 0.9998], ["Ga", 0.6651, 0.3339, 0.0015], ["Ga", 0.8335, 0.6667, 0.9994], ["Ga", 0.8307, 0.1678, 0.9994], ["N", 0.167, 0.6721, 0.0135], ["N", 0.3313, 0.0038, 0.0129], ["N", 0.1639, 0.1678, 0.0145], ["N", 0.3337, 0.5034, 0.0134], ["N", 0.5012, 0.8373, 0.0134], ["N", 0.4979, 0.3348, 0.0135], ["N", 0.6692, 0.6698, 0.0132], ["N", 0.8313, 0.0009, 0.0136], ["N", 0.6632, 0.1656, 0.0139], ["N", 0.8339, 0.5027, 0.0137], ["N", 0.9991, 0.8355, 0.0121], ["N", 0.9961, 0.3332, 0.014], ["Ga", 0.1667, 0.6678, 0.0547], ["Ga", 0.333, 0.0004, 0.0543], ["Ga", 0.1665, 0.1665, 0.0553], ["Ga", 0.3337, 0.5006, 0.0548], ["Ga", 0.5004, 0.8342, 0.0548], ["Ga", 0.4994, 0.3333, 0.0548], ["Ga", 0.6675, 0.6673, 0.0547], ["Ga", 0.8331, 0.0002, 0.0548], ["Ga", 0.6663, 0.1661, 0.0549], ["Ga", 0.8338, 0.5007, 0.0548], ["Ga", 0.0003, 0.8335, 0.0541], ["Ga", 0.999, 0.3331, 0.055], ["N", 0.0, 0.5, 0.0684], ["N", 0.1667, 0.8333, 0.0684], ["N", 0.0, 0.0, 0.0684], ["N", 0.1667, 0.3333, 0.0684], ["N", 0.3333, 0.6667, 0.0684], ["N", 0.3333, 0.1667, 0.0684], ["N", 0.5, 0.5, 0.0684], ["N", 0.6667, 0.8333, 0.0684], ["N", 0.5, 0.0, 0.0684], ["N", 0.6667, 0.3333, 0.0684], ["N", 0.8333, 0.6667, 0.0684], ["N", 0.8333, 0.1667, 0.0684], ["Ga", 0.0, 0.5, 0.1098], ["Ga", 0.1667, 0.8333, 0.1098], ["Ga", 0.0, 0.0, 0.1098], ["Ga", 0.1667, 0.3333, 0.1098], ["Ga", 0.3333, 0.6667, 0.1098], ["Ga", 0.3333, 0.1667, 0.1098], ["Ga", 0.5, 0.5, 0.1098], ["Ga", 0.6667, 0.8333, 0.1098], ["Ga", 0.5, 0.0, 0.1098], ["Ga", 0.6667, 0.3333, 0.1098], ["Ga", 0.8333, 0.6667, 0.1098], ["Ga", 0.8333, 0.1667, 0.1098], ["N", 0.1667, 0.6667, 0.1233], ["N", 0.3333, 1.0, 0.1233], ["N", 0.1667, 0.1667, 0.1233], ["N", 0.3333, 0.5, 0.1233], ["N", 0.5, 0.8333, 0.1233], ["N", 0.5, 0.3333, 0.1233], ["N", 0.6667, 0.6667, 0.1233], ["N", 0.8333, 1.0, 0.1233], ["N", 0.6667, 0.1667, 0.1233], ["N", 0.8333, 0.5, 0.1233], ["N", 0.0, 0.8333, 0.1233], ["N", 1.0, 0.3333, 0.1233], ["Ga", 0.1667, 0.6667, 0.1646], ["Ga", 0.3333, 1.0, 0.1646], ["Ga", 0.1667, 0.1667, 0.1646], ["Ga", 0.3333, 0.5, 0.1646], ["Ga", 0.5, 0.8333, 0.1646], ["Ga", 0.5, 0.3333, 0.1646], ["Ga", 0.6667, 0.6667, 0.1646], ["Ga", 0.8333, 1.0, 0.1646], ["Ga", 0.6667, 0.1667, 0.1646], ["Ga", 0.8333, 0.5, 0.1646], ["Ga", 0.0, 0.8333, 0.1646], ["Ga", 1.0, 0.3333, 0.1646], ["N", 0.0, 0.5, 0.1782], ["N", 0.1667, 0.8333, 0.1782], ["N", 0.0, 0.0, 0.1782], ["N", 0.1667, 0.3333, 0.1782], ["N", 0.3333, 0.6667, 0.1782], ["N", 0.3333, 0.1667, 0.1782], ["N", 0.5, 0.5, 0.1782], ["N", 0.6667, 0.8333, 0.1782], ["N", 0.5, 0.0, 0.1782], ["N", 0.6667, 0.3333, 0.1782], ["N", 0.8333, 0.6667, 0.1782], ["N", 0.8333, 0.1667, 0.1782], ["Ga", 0.0, 0.5, 0.2195], ["Ga", 0.1667, 0.8333, 0.2195], ["Ga", 0.0, 0.0, 0.2195], ["Ga", 0.1667, 0.3333, 0.2195], ["Ga", 0.3333, 0.6667, 0.2195], ["Ga", 0.3333, 0.1667, 0.2195], ["Ga", 0.5, 0.5, 0.2195], ["Ga", 0.6667, 0.8333, 0.2195], ["Ga", 0.5, 0.0, 0.2195], ["Ga", 0.6667, 0.3333, 0.2195], ["Ga", 0.8333, 0.6667, 0.2195], ["Ga", 0.8333, 0.1667, 0.2195], ["N", 0.1667, 0.6667, 0.233], ["N", 0.3333, 1.0, 0.233], ["N", 0.1667, 0.1667, 0.233], ["N", 0.3333, 0.5, 0.233], ["N", 0.5, 0.8333, 0.233], ["N", 0.5, 0.3333, 0.233], ["N", 0.6667, 0.6667, 0.233], ["N", 0.8333, 1.0, 0.233], ["N", 0.6667, 0.1667, 0.233], ["N", 0.8333, 0.5, 0.233], ["N", 0.0, 0.8333, 0.233], ["N", 1.0, 0.3333, 0.233], ["H", 0.3333, 1.0, 0.2546], ["H", 0.1667, 0.1667, 0.2546], ["H", 0.3333, 0.5, 0.2546], ["H", 0.5, 0.8333, 0.2546], ["H", 0.6667, 0.6667, 0.2546], ["H", 0.6667, 0.1667, 0.2546], ["H", 0.8333, 0.5, 0.2546], ["H", 0.0, 0.8333, 0.2546], ["H", 1.0, 0.3333, 0.2546], ["Sc", 0.7146, 0.9708, 0.8279], ["O", 0.0174, 0.6709, 0.68], ["Sc", 0.6553, 0.636, 0.7151], ["Sc", 0.5612, 0.8023, 0.7635], ["O", 0.5109, 0.9087, 0.8252], ["O", 0.5377, 0.2023, 0.6828], ["Sc", 0.7268, 0.0956, 0.7552], ["Sc", 0.6524, 0.1623, 0.9385], ["Sc", 0.3876, 0.2759, 0.7209], ["O", 0.2461, 0.3128, 0.7408], ["O", 0.1709, 0.3385, 0.9631], ["O", 0.6497, 0.5428, 0.8992], ["O", 0.6551, 0.8245, 0.6317], ["O", 0.8707, 0.4666, 0.7444], ["Sc", 0.5004, 0.3247, 0.6555], ["O", 0.5003, 0.1648, 0.9134], ["Sc", 0.9833, 0.5597, 0.8459], ["O", 0.0286, 0.4101, 0.8647], ["O", 0.9325, 0.2262, 0.7465], ["O", 0.5119, 0.5227, 0.9613], ["O", 0.8262, 0.6662, 0.6308], ["O", 0.0106, 0.5144, 0.6328], ["O", 0.1611, 0.3453, 0.6318], ["O", 0.6554, 0.0011, 0.9161], ["O", 0.0697, 0.0173, 0.7807], ["O", 0.124, 0.3846, 0.792], ["Sc", 0.7303, 0.2813, 0.8265], ["O", 0.6845, 0.516, 0.6795], ["Sc", 0.8458, 0.4818, 0.944], ["O", 0.9706, 0.1763, 0.6814], ["O", 0.179, 0.8365, 0.633], ["Sc", 0.8255, 0.0102, 0.934], ["O", 0.7661, 0.2122, 0.7892], ["Sc", 0.3092, 0.4985, 0.7658], ["O", 0.172, 0.2336, 0.8324], ["Sc", 0.7578, 0.6755, 0.8608], ["Sc", 0.5062, 0.834, 0.9384], ["O", 0.4997, 0.4949, 0.6321], ["Sc", 0.8531, 0.53, 0.6564], ["O", 0.7701, 0.4009, 0.861], ["Sc", 0.433, 0.4885, 0.8871], ["O", 0.5834, 0.4264, 0.7303], ["O", 0.6302, 0.5539, 0.8314], ["Ba", 0.1667, 0.0087, 0.6696], ["O", 0.8393, 0.8364, 0.9156], ["Ba", 0.6988, 0.5105, 0.7808], ["O", 0.2825, 0.3747, 0.9128], ["O", 0.7254, 0.9282, 0.7332], ["O", 0.1867, 0.5013, 0.68], ["Ba", 0.0599, 0.713, 0.7309], ["O", 0.0067, 0.5101, 0.9619], ["O", 0.4941, 0.9315, 0.7525], ["Sc", 0.0664, 0.2305, 0.719], ["Ba", 0.0422, 0.008, 0.8656], ["Sc", 0.4512, 0.3737, 0.8293], ["O", 0.4455, 0.3274, 0.8704], ["Sc", 0.3354, 0.6388, 0.7083], ["O", 0.3422, 0.8081, 0.6883], ["Sc", 0.6131, 0.3399, 0.8895], ["O", 0.6794, 0.3331, 0.963], ["O", 0.3728, 0.3637, 0.7897], ["O", 0.4894, 0.6518, 0.6783], ["O", 0.7917, 0.3319, 0.9131], ["O", 0.6429, 0.1847, 0.7321], ["Sc", 0.1607, 0.4125, 0.8365], ["Sc", 0.9989, 0.3348, 0.6566], ["Sc", 0.8097, 0.9815, 0.6951], ["O", 0.9973, 0.026, 0.7202], ["O", 0.364, 0.525, 0.85], ["Sc", 0.9474, 0.384, 0.7737], ["O", 0.2083, 0.5756, 0.7418], ["Sc", 0.3291, 0.4788, 0.6555], ["O", 0.8056, 0.7239, 0.746], ["O", 0.9923, 0.0166, 0.9604], ["O", 0.6646, 0.8319, 0.9596], ["Sc", 0.8957, 0.9294, 0.7567], ["O", 0.9516, 0.7166, 0.8563], ["O", 0.4253, 0.6623, 0.7913], ["O", 0.5412, 0.2543, 0.8163], ["O", 0.3452, 0.6831, 0.9616], ["O", 0.6697, 0.3397, 0.632], ["O", 0.3427, 0.1771, 0.6326], ["Sc", 0.1741, 0.6835, 0.6562], ["O", 0.4841, 0.6319, 0.7367], ["Sc", 0.3366, 0.5089, 0.9462], ["O", 0.7721, 0.8574, 0.8499], ["Sc", 0.153, 0.1972, 0.9342], ["O", 0.3374, 0.6701, 0.6329], ["Sc", 0.3884, 0.7042, 0.8295], ["O", 0.6373, 0.0039, 0.6823], ["O", 0.7426, 0.9362, 0.7859], ["Sc", 0.6724, 0.6735, 0.6526], ["Sc", 0.0043, 0.8637, 0.94], ["O", 0.1572, 0.019, 0.9153], ["O", 0.8394, 0.1957, 0.6314], ["O", 0.7829, 0.1512, 0.8493], ["O", 0.9733, 0.1565, 0.9071], ["Ba", 0.3961, 0.0244, 0.7923], ["Sc", 0.1665, 0.2172, 0.7904], ["O", 0.3085, 0.1774, 0.9607], ["Sc", 0.7227, 0.3656, 0.7129], ["O", 0.7762, 0.7949, 0.6857], ["Sc", 0.4804, 0.0273, 0.7117], ["O", 0.8341, 0.3533, 0.6781], ["O", 0.8057, 0.144, 0.9612], ["Sc", 0.6728, 0.1717, 0.6554], ["O", 0.3483, 0.3269, 0.6823], ["O", 0.1874, 0.6269, 0.8312], ["O", 0.5236, 0.0028, 0.6319], ["O", 0.8364, 0.6629, 0.958], ["O", 0.1693, 0.8629, 0.959], ["O", 0.4795, 0.995, 0.9596], ["Sc", 0.8793, 0.2534, 0.8853], ["O", 0.8956, 0.4681, 0.8087], ["Sc", 0.507, 0.8406, 0.6557], ["Sc", 0.6691, 0.6677, 0.9343], ["Sc", 0.3292, 0.0442, 0.9377], ["O", 0.4861, 0.6607, 0.9156], ["O", 0.3286, 0.0689, 0.722]]}, "structure_after_r2scan": {"lattice_angstrom": [[9.567, 5.524, 0.0], [-9.567, 5.524, 0.0], [0.0, 0.0, 47.325]], "sites_fractional": [["Ga", 0.002, 0.499, 0.5934], ["Ga", 0.172, 0.8323, 0.5948], ["Ga", 0.9999, 0.9986, 0.5853], ["Ga", 0.1651, 0.3322, 0.5931], ["Ga", 0.3335, 0.6642, 0.5934], ["Ga", 0.3362, 0.1636, 0.5945], ["Ga", 0.4996, 0.4951, 0.5924], ["Ga", 0.6636, 0.8294, 0.5931], ["Ga", 0.5005, 0.9976, 0.5935], ["Ga", 0.6675, 0.3312, 0.593], ["Ga", 0.8328, 0.663, 0.5924], ["Ga", 0.8333, 0.1687, 0.5932], ["N", 0.1676, 0.6652, 0.5795], ["N", 0.3343, 0.9982, 0.5797], ["N", 0.1688, 0.1661, 0.5796], ["N", 0.3336, 0.4975, 0.5795], ["N", 0.4993, 0.8306, 0.5791], ["N", 0.5004, 0.3302, 0.5792], ["N", 0.6664, 0.6643, 0.5791], ["N", 0.8316, 0.9987, 0.5797], ["N", 0.6662, 0.1646, 0.5791], ["N", 0.8351, 0.4978, 0.5793], ["N", 0.0024, 0.8316, 0.5798], ["N", 0.0004, 0.3327, 0.5789], ["Ga", 0.1669, 0.6663, 0.5385], ["Ga", 0.3338, 0.9998, 0.5387], ["Ga", 0.1696, 0.1691, 0.5376], ["Ga", 0.3337, 0.5004, 0.5383], ["Ga", 0.4992, 0.833, 0.5383], ["Ga", 0.5004, 0.3329, 0.5383], ["Ga", 0.6662, 0.6661, 0.5381], ["Ga", 0.8309, 0.0001, 0.5375], ["Ga", 0.666, 0.1664, 0.5383], ["Ga", 0.8335, 0.4989, 0.5382], ["Ga", 0.0007, 0.8309, 0.5376], ["Ga", 0.0001, 0.3339, 0.5382], ["N", 0.0, 0.5, 0.5245], ["N", 0.1667, 0.8333, 0.5245], ["N", 0.0, 0.0, 0.5245], ["N", 0.1667, 0.3333, 0.5245], ["N", 0.3333, 0.6667, 0.5245], ["N", 0.3333, 0.1667, 0.5245], ["N", 0.5, 0.5, 0.5245], ["N", 0.6667, 0.8333, 0.5245], ["N", 0.5, 0.0, 0.5245], ["N", 0.6667, 0.3333, 0.5245], ["N", 0.8333, 0.6667, 0.5245], ["N", 0.8333, 0.1667, 0.5245], ["Ga", 0.0, 0.5, 0.4831], ["Ga", 0.1667, 0.8333, 0.4831], ["Ga", 0.0, 0.0, 0.4831], ["Ga", 0.1667, 0.3333, 0.4831], ["Ga", 0.3333, 0.6667, 0.4831], ["Ga", 0.3333, 0.1667, 0.4831], ["Ga", 0.5, 0.5, 0.4831], ["Ga", 0.6667, 0.8333, 0.4831], ["Ga", 0.5, 0.0, 0.4831], ["Ga", 0.6667, 0.3333, 0.4831], ["Ga", 0.8333, 0.6667, 0.4831], ["Ga", 0.8333, 0.1667, 0.4831], ["N", 0.1667, 0.6667, 0.4696], ["N", 0.3333, 1.0, 0.4696], ["N", 0.1667, 0.1667, 0.4696], ["N", 0.3333, 0.5, 0.4696], ["N", 0.5, 0.8333, 0.4696], ["N", 0.5, 0.3333, 0.4696], ["N", 0.6667, 0.6667, 0.4696], ["N", 0.8333, 1.0, 0.4696], ["N", 0.6667, 0.1667, 0.4696], ["N", 0.8333, 0.5, 0.4696], ["N", 0.0, 0.8333, 0.4696], ["N", 1.0, 0.3333, 0.4696], ["Ga", 0.1667, 0.6667, 0.4282], ["Ga", 0.3333, 1.0, 0.4282], ["Ga", 0.1667, 0.1667, 0.4282], ["Ga", 0.3333, 0.5, 0.4282], ["Ga", 0.5, 0.8333, 0.4282], ["Ga", 0.5, 0.3333, 0.4282], ["Ga", 0.6667, 0.6667, 0.4282], ["Ga", 0.8333, 1.0, 0.4282], ["Ga", 0.6667, 0.1667, 0.4282], ["Ga", 0.8333, 0.5, 0.4282], ["Ga", 0.0, 0.8333, 0.4282], ["Ga", 1.0, 0.3333, 0.4282], ["N", 0.0, 0.5, 0.4147], ["N", 0.1667, 0.8333, 0.4147], ["N", 0.0, 0.0, 0.4147], ["N", 0.1667, 0.3333, 0.4147], ["N", 0.3333, 0.6667, 0.4147], ["N", 0.3333, 0.1667, 0.4147], ["N", 0.5, 0.5, 0.4147], ["N", 0.6667, 0.8333, 0.4147], ["N", 0.5, 0.0, 0.4147], ["N", 0.6667, 0.3333, 0.4147], ["N", 0.8333, 0.6667, 0.4147], ["N", 0.8333, 0.1667, 0.4147], ["Ga", 0.0, 0.5, 0.3733], ["Ga", 0.1667, 0.8333, 0.3733], ["Ga", 0.0, 0.0, 0.3733], ["Ga", 0.1667, 0.3333, 0.3733], ["Ga", 0.3333, 0.6667, 0.3733], ["Ga", 0.3333, 0.1667, 0.3733], ["Ga", 0.5, 0.5, 0.3733], ["Ga", 0.6667, 0.8333, 0.3733], ["Ga", 0.5, 0.0, 0.3733], ["Ga", 0.6667, 0.3333, 0.3733], ["Ga", 0.8333, 0.6667, 0.3733], ["Ga", 0.8333, 0.1667, 0.3733], ["N", 0.1667, 0.6667, 0.3598], ["N", 0.3333, 1.0, 0.3598], ["N", 0.1667, 0.1667, 0.3598], ["N", 0.3333, 0.5, 0.3598], ["N", 0.5, 0.8333, 0.3598], ["N", 0.5, 0.3333, 0.3598], ["N", 0.6667, 0.6667, 0.3598], ["N", 0.8333, 1.0, 0.3598], ["N", 0.6667, 0.1667, 0.3598], ["N", 0.8333, 0.5, 0.3598], ["N", 0.0, 0.8333, 0.3598], ["N", 1.0, 0.3333, 0.3598], ["H", 0.3333, 1.0, 0.3383], ["H", 0.1667, 0.1667, 0.3383], ["H", 0.3333, 0.5, 0.3383], ["H", 0.5, 0.8333, 0.3383], ["H", 0.6667, 0.6667, 0.3383], ["H", 0.6667, 0.1667, 0.3383], ["H", 0.8333, 0.5, 0.3383], ["H", 0.0, 0.8333, 0.3383], ["H", 1.0, 0.3333, 0.3383], ["Ga", 0.0033, 0.501, 0.0001], ["Ga", 0.1682, 0.835, 0.9982], ["Ga", 0.9993, 0.0037, 0.0006], ["Ga", 0.1636, 0.3326, 0.0014], ["Ga", 0.333, 0.6698, 0.0003], ["Ga", 0.3302, 0.1703, 0.9995], ["Ga", 0.5027, 0.5012, 0.0001], ["Ga", 0.6672, 0.8334, 0.9998], ["Ga", 0.4965, 0.9991, 0.9999], ["Ga", 0.6657, 0.3322, 0.0016], ["Ga", 0.8337, 0.6648, 0.9994], ["Ga", 0.8312, 0.1659, 0.9996], ["N", 0.168, 0.6705, 0.0134], ["N", 0.3321, 0.0027, 0.013], ["N", 0.1647, 0.1669, 0.0144], ["N", 0.3343, 0.502, 0.0134], ["N", 0.5017, 0.8352, 0.0133], ["N", 0.4987, 0.3337, 0.0135], ["N", 0.6696, 0.6684, 0.0132], ["N", 0.8318, 0.9992, 0.0137], ["N", 0.6637, 0.1639, 0.0139], ["N", 0.8343, 0.5011, 0.0138], ["N", 0.9996, 0.834, 0.0122], ["N", 0.9971, 0.3321, 0.0139], ["Ga", 0.1669, 0.6676, 0.0546], ["Ga", 0.3331, 0.0003, 0.0543], ["Ga", 0.1666, 0.1665, 0.0551], ["Ga", 0.3336, 0.5005, 0.0546], ["Ga", 0.5005, 0.8339, 0.0546], ["Ga", 0.4994, 0.3331, 0.0548], ["Ga", 0.6675, 0.6671, 0.0546], ["Ga", 0.8331, 0.0, 0.0547], ["Ga", 0.6663, 0.1658, 0.0548], ["Ga", 0.8338, 0.5006, 0.0548], ["Ga", 0.0001, 0.8333, 0.0541], ["Ga", 0.9992, 0.333, 0.0548], ["N", 0.0, 0.5, 0.0684], ["N", 0.1667, 0.8333, 0.0684], ["N", 0.0, 0.0, 0.0684], ["N", 0.1667, 0.3333, 0.0684], ["N", 0.3333, 0.6667, 0.0684], ["N", 0.3333, 0.1667, 0.0684], ["N", 0.5, 0.5, 0.0684], ["N", 0.6667, 0.8333, 0.0684], ["N", 0.5, 0.0, 0.0684], ["N", 0.6667, 0.3333, 0.0684], ["N", 0.8333, 0.6667, 0.0684], ["N", 0.8333, 0.1667, 0.0684], ["Ga", 0.0, 0.5, 0.1098], ["Ga", 0.1667, 0.8333, 0.1098], ["Ga", 0.0, 0.0, 0.1098], ["Ga", 0.1667, 0.3333, 0.1098], ["Ga", 0.3333, 0.6667, 0.1098], ["Ga", 0.3333, 0.1667, 0.1098], ["Ga", 0.5, 0.5, 0.1098], ["Ga", 0.6667, 0.8333, 0.1098], ["Ga", 0.5, 0.0, 0.1098], ["Ga", 0.6667, 0.3333, 0.1098], ["Ga", 0.8333, 0.6667, 0.1098], ["Ga", 0.8333, 0.1667, 0.1098], ["N", 0.1667, 0.6667, 0.1233], ["N", 0.3333, 1.0, 0.1233], ["N", 0.1667, 0.1667, 0.1233], ["N", 0.3333, 0.5, 0.1233], ["N", 0.5, 0.8333, 0.1233], ["N", 0.5, 0.3333, 0.1233], ["N", 0.6667, 0.6667, 0.1233], ["N", 0.8333, 1.0, 0.1233], ["N", 0.6667, 0.1667, 0.1233], ["N", 0.8333, 0.5, 0.1233], ["N", 0.0, 0.8333, 0.1233], ["N", 1.0, 0.3333, 0.1233], ["Ga", 0.1667, 0.6667, 0.1646], ["Ga", 0.3333, 1.0, 0.1646], ["Ga", 0.1667, 0.1667, 0.1646], ["Ga", 0.3333, 0.5, 0.1646], ["Ga", 0.5, 0.8333, 0.1646], ["Ga", 0.5, 0.3333, 0.1646], ["Ga", 0.6667, 0.6667, 0.1646], ["Ga", 0.8333, 1.0, 0.1646], ["Ga", 0.6667, 0.1667, 0.1646], ["Ga", 0.8333, 0.5, 0.1646], ["Ga", 0.0, 0.8333, 0.1646], ["Ga", 1.0, 0.3333, 0.1646], ["N", 0.0, 0.5, 0.1782], ["N", 0.1667, 0.8333, 0.1782], ["N", 0.0, 0.0, 0.1782], ["N", 0.1667, 0.3333, 0.1782], ["N", 0.3333, 0.6667, 0.1782], ["N", 0.3333, 0.1667, 0.1782], ["N", 0.5, 0.5, 0.1782], ["N", 0.6667, 0.8333, 0.1782], ["N", 0.5, 0.0, 0.1782], ["N", 0.6667, 0.3333, 0.1782], ["N", 0.8333, 0.6667, 0.1782], ["N", 0.8333, 0.1667, 0.1782], ["Ga", 0.0, 0.5, 0.2195], ["Ga", 0.1667, 0.8333, 0.2195], ["Ga", 0.0, 0.0, 0.2195], ["Ga", 0.1667, 0.3333, 0.2195], ["Ga", 0.3333, 0.6667, 0.2195], ["Ga", 0.3333, 0.1667, 0.2195], ["Ga", 0.5, 0.5, 0.2195], ["Ga", 0.6667, 0.8333, 0.2195], ["Ga", 0.5, 0.0, 0.2195], ["Ga", 0.6667, 0.3333, 0.2195], ["Ga", 0.8333, 0.6667, 0.2195], ["Ga", 0.8333, 0.1667, 0.2195], ["N", 0.1667, 0.6667, 0.233], ["N", 0.3333, 1.0, 0.233], ["N", 0.1667, 0.1667, 0.233], ["N", 0.3333, 0.5, 0.233], ["N", 0.5, 0.8333, 0.233], ["N", 0.5, 0.3333, 0.233], ["N", 0.6667, 0.6667, 0.233], ["N", 0.8333, 1.0, 0.233], ["N", 0.6667, 0.1667, 0.233], ["N", 0.8333, 0.5, 0.233], ["N", 0.0, 0.8333, 0.233], ["N", 1.0, 0.3333, 0.233], ["H", 0.3333, 1.0, 0.2546], ["H", 0.1667, 0.1667, 0.2546], ["H", 0.3333, 0.5, 0.2546], ["H", 0.5, 0.8333, 0.2546], ["H", 0.6667, 0.6667, 0.2546], ["H", 0.6667, 0.1667, 0.2546], ["H", 0.8333, 0.5, 0.2546], ["H", 0.0, 0.8333, 0.2546], ["H", 1.0, 0.3333, 0.2546], ["Sc", 0.7144, 0.9516, 0.8262], ["O", 0.0148, 0.6557, 0.6806], ["Sc", 0.6554, 0.6158, 0.7146], ["Sc", 0.5574, 0.777, 0.7623], ["O", 0.5104, 0.8875, 0.8239], ["O", 0.5362, 0.1891, 0.6832], ["Sc", 0.7221, 0.0691, 0.7547], ["Sc", 0.6539, 0.156, 0.9392], ["Sc", 0.3866, 0.2559, 0.7204], ["O", 0.2409, 0.2841, 0.7413], ["O", 0.1729, 0.3346, 0.9629], ["O", 0.6536, 0.5326, 0.8993], ["O", 0.6538, 0.814, 0.6317], ["O", 0.8678, 0.4397, 0.7451], ["Sc", 0.4984, 0.3113, 0.6558], ["O", 0.5009, 0.1545, 0.9138], ["Sc", 0.9818, 0.5349, 0.8454], ["O", 0.0323, 0.3912, 0.8648], ["O", 0.9273, 0.1977, 0.7469], ["O", 0.512, 0.5183, 0.9614], ["O", 0.8228, 0.6531, 0.6307], ["O", 0.0071, 0.5036, 0.6329], ["O", 0.158, 0.335, 0.6315], ["O", 0.657, 0.9958, 0.9163], ["O", 0.0645, 0.9964, 0.7798], ["O", 0.1223, 0.3582, 0.7915], ["Sc", 0.7252, 0.2547, 0.8265], ["O", 0.6778, 0.5007, 0.6788], ["Sc", 0.8437, 0.4761, 0.9436], ["O", 0.9675, 0.1636, 0.6814], ["O", 0.1753, 0.825, 0.633], ["Sc", 0.8266, 0.0044, 0.9341], ["O", 0.7561, 0.1795, 0.7895], ["Sc", 0.3089, 0.4744, 0.7647], ["O", 0.1878, 0.2189, 0.8318], ["Sc", 0.7574, 0.6569, 0.8601], ["Sc", 0.5074, 0.8271, 0.9378], ["O", 0.4959, 0.4822, 0.6318], ["Sc", 0.8495, 0.517, 0.6569], ["O", 0.7731, 0.3713, 0.8616], ["Sc", 0.4363, 0.4777, 0.8867], ["O", 0.5829, 0.4052, 0.7301], ["O", 0.6267, 0.5256, 0.8326], ["Ba", 0.1612, 0.9917, 0.6704], ["O", 0.8401, 0.8313, 0.9159], ["Ba", 0.6932, 0.4881, 0.7814], ["O", 0.2846, 0.3677, 0.9126], ["O", 0.7212, 0.9037, 0.732], ["O", 0.1844, 0.4886, 0.6796], ["Ba", 0.058, 0.6868, 0.7321], ["O", 0.0043, 0.5068, 0.962], ["O", 0.4864, 0.9021, 0.7501], ["Sc", 0.0631, 0.2093, 0.719], ["Ba", 0.034, 0.0008, 0.8671], ["Sc", 0.442, 0.3455, 0.8298], ["O", 0.4442, 0.3122, 0.8716], ["Sc", 0.3353, 0.6238, 0.7077], ["O", 0.3399, 0.7931, 0.6878], ["Sc", 0.6136, 0.3269, 0.8896], ["O", 0.6797, 0.3287, 0.9632], ["O", 0.3789, 0.3424, 0.7885], ["O", 0.4851, 0.6386, 0.6773], ["O", 0.7911, 0.3232, 0.9139], ["O", 0.6355, 0.1603, 0.7328], ["Sc", 0.1618, 0.3922, 0.8358], ["Sc", 0.9967, 0.3232, 0.657], ["Sc", 0.8072, 0.9645, 0.6943], ["O", 0.9925, 0.0052, 0.7186], ["O", 0.3648, 0.5082, 0.8493], ["Sc", 0.9413, 0.3549, 0.7743], ["O", 0.207, 0.5506, 0.7412], ["Sc", 0.3258, 0.4633, 0.6556], ["O", 0.805, 0.7011, 0.7454], ["O", 0.9926, 0.011, 0.9607], ["O", 0.6647, 0.8266, 0.9596], ["Sc", 0.8927, 0.9074, 0.7555], ["O", 0.9483, 0.6897, 0.8565], ["O", 0.4254, 0.6369, 0.7904], ["O", 0.5352, 0.2283, 0.8177], ["O", 0.3475, 0.678, 0.9614], ["O", 0.6676, 0.3279, 0.6321], ["O", 0.3393, 0.1655, 0.6327], ["Sc", 0.1711, 0.6717, 0.6562], ["O", 0.4814, 0.6068, 0.7356], ["Sc", 0.3371, 0.5037, 0.9455], ["O", 0.7721, 0.8381, 0.8483], ["Sc", 0.1541, 0.1921, 0.934], ["O", 0.3338, 0.6597, 0.6326], ["Sc", 0.3868, 0.6832, 0.8281], ["O", 0.6339, 0.9896, 0.682], ["O", 0.738, 0.912, 0.7843], ["Sc", 0.6676, 0.6594, 0.6524], ["Sc", 0.0049, 0.8581, 0.9402], ["O", 0.1569, 0.012, 0.9156], ["O", 0.8375, 0.1849, 0.6314], ["O", 0.7874, 0.1298, 0.8487], ["O", 0.9731, 0.1483, 0.9073], ["Ba", 0.403, 0.0104, 0.7896], ["Sc", 0.1708, 0.1969, 0.7891], ["O", 0.3102, 0.1725, 0.9608], ["Sc", 0.7192, 0.342, 0.7138], ["O", 0.7726, 0.7772, 0.6853], ["Sc", 0.4752, 0.0048, 0.7109], ["O", 0.8311, 0.3391, 0.6782], ["O", 0.8068, 0.1382, 0.9617], ["Sc", 0.6708, 0.1585, 0.6554], ["O", 0.3469, 0.3145, 0.6826], ["O", 0.1845, 0.601, 0.8298], ["O", 0.5205, 0.9922, 0.6317], ["O", 0.836, 0.6585, 0.9584], ["O", 0.1692, 0.858, 0.9595], ["O", 0.4801, 0.9887, 0.9599], ["Sc", 0.873, 0.2417, 0.8846], ["O", 0.8904, 0.4386, 0.8087], ["Sc", 0.503, 0.8272, 0.6552], ["Sc", 0.6694, 0.6608, 0.9339], ["Sc", 0.3295, 0.0377, 0.938], ["O", 0.4884, 0.6533, 0.9153], ["O", 0.3242, 0.048, 0.7211]]}, "definitions": "The barrier for holes is the channel's valence edge less the insulator's, and that for electrons is the insulator's conduction edge less the channel's. By our own rule, the glass's valence edge passes over one filled level for every 20 anions, which in oxides usually puts it 0.2 to 0.7 eV under the highest, and with nitrogen can put it further. Its conduction edge passes over up to as many empty levels that are spread over fewer than ten atoms.", "run_times": ["r²SCAN and HSE06 on the channel's crystal (4 atoms): 11 s on 16 vCPUs (Intel Xeon).", "melt, quench and vibrations of the glass with PET-MAD, 6 runs (103 atoms): 1,893 to 2,039 s each on 4 vCPUs (AMD EPYC).", "r²SCAN relaxation of the glass in the DFT code, 6 runs (103 atoms): 103 to 408 s each on 16 vCPUs (AMD EPYC).", "levels of the glass in the DFT code, once with HSE06 and twice with dielectric-dependent PBE0, 6 runs (103 atoms): 281 to 485 s each on 16 vCPUs (AMD EPYC).", "melt and quench of the insulator on the channel with PET-MAD, 10 runs (287 atoms): 832 to 2,219 s each on 16 vCPUs (AMD EPYC, Intel Xeon).", "r²SCAN relaxation of the stack in the DFT code, 10 runs (377 atoms): 445 to 1,213 s each on 16 vCPUs (AMD EPYC, Intel Xeon)."]}